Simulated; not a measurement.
{"formula": "C7H12Cl3NO4S", "space_group": "P-1", "property": "band gap", "method": {"name": "HSE06, without phonons or spin–orbit coupling, but for the values that name the coupling", "program": "dft", "known_error": ""}, "notes": ["Coordinates of k are in the reciprocal axes of the conventional cell."], "caution": "The crystal's structure or ground state is in some doubt; see the notes after the results.", "values": {"band_gap_eV": 3.94, "gap_type": "indirect, but nearly direct", "valence_top_at": "zone-boundary point k = (0.5, 0, 0)", "conduction_bottom_at": "zone-boundary point k = (0.5, 0.5, 0.5)", "least_direct_gap_eV": 3.96, "least_direct_gap_at": "zone-boundary point k = (0.5, 0, 0.5)", "band_gap_with_spin_orbit_eV": 3.94}, "structure": {"cell": {"a": 5.824, "b": 8.838, "c": 12.452, "alpha": 73.73, "beta": 87.72, "gamma": 85.59}, "sites": [["C", "2i", 0.0235, 0.0248, 0.2336], ["C", "2i", 0.1205, 0.0195, 0.6537], ["C", "2i", 0.2013, 0.5118, 0.397], ["C", "2i", 0.2988, 0.3706, 0.359], ["C", "2i", 0.3885, 0.4755, 0.7647], ["C", "2i", 0.4132, 0.4192, 0.2428], ["C", "2i", 0.4939, 0.74, 0.034], ["H", "2i", 0.0084, 0.3032, 0.6509], ["H", "2i", 0.155, 0.2987, 0.3565], ["H", "2i", 0.2432, 0.5401, 0.7155], ["H", "2i", 0.2786, 0.4794, 0.1845], ["H", "2i", 0.3346, 0.6836, 0.0324], ["H", "2i", 0.3564, 0.2191, 0.5159], ["H", "2i", 0.4348, 0.6554, 0.5281], ["H", "2i", 0.4674, 0.8289, 0.0798], ["H", "2i", 0.4535, 0.2028, 0.0519], ["H", "2i", 0.4399, 0.809, 0.5803], ["H", "2i", 0.4385, 0.3734, 0.7331], ["H", "2i", 0.4748, 0.3127, 0.2194], ["O", "2i", 0.0663, 0.6056, 0.3226], ["O", "2i", 0.143, 0.1653, 0.6132], ["O", "2i", 0.2478, 0.5313, 0.4868], ["O", "2i", 0.1944, 0.9108, 0.6154], ["N", "2i", 0.4571, 0.2743, 0.4467], ["S", "2i", 0.2744, 0.4024, 0.9057], ["Cl", "2i", 0.0505, 0.0884, 0.8548], ["Cl", "2i", 0.0171, 0.7722, 0.8378], ["Cl", "2i", 0.3222, 0.9768, 0.2738]], "relaxed_in": "r²SCAN+rVV10", "starting_structure": "a measured one from the Crystallography Open Database"}, "ground_state": {"method": "r²SCAN+rVV10", "program": "dft", "energy_above_hull_meV_per_atom": 217, "band_gap_eV": 2.87, "magnetic_order": "none"}, "notes_on_the_results": {"notes": ["Spin–orbit coupling doesn't change the gap in r²SCAN on this structure, and so is taken not to change HSE06's.", "The remaining notes are on the crystal's structure and ground state.", "The crystal's relaxation moved far from the starting structure.", "Its volume ends 7% smaller than in the measured structure from which it began. The calculation leaves out thermal and zero-point expansion."]}, "run_times": {"this_property": ["HSE06 single point with band energies (56 atoms, 18 k-points, bands at 6 k-points): 44 s on 32 vCPUs (Intel Xeon).", "r²SCAN single point, 2 runs (56 atoms): 6 s (24 k-points) and 30 s (80 k-points) on 16 vCPUs (Intel Xeon).", "r²SCAN single point with band energies, 2 runs (56 atoms, 24 k-points): 21 s (bands at 36 k-points) and 23 s (bands at 82 k-points) on 16 vCPUs.", "r²SCAN+SOC single point with band energies (56 atoms, 24 k-points, with a search for the band edges over many further k-points): 19 s on 16 vCPUs (AMD EPYC).", "Together these used 50 vCPU-minutes.", "Of these, the runs added for a study of the band edges with spin–orbit coupling (methods run: r²SCAN, r²SCAN+SOC) used 26 vCPU-minutes.", "A calculation may also rest on runs that weren't added for it."]}}